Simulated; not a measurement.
{"formula": "Gd3AuO6", "space_group": "P-1", "property": "infrared spectrum", "method": {"name": "r²SCAN, from the harmonic vibrations at Γ and the Born charges, with those charges from Berry phases, and with the electronic permittivity in HSE06", "program": "dft", "known_error": "In our tests of r²SCAN on 200 measured infrared and Raman lines of 41 crystals, half of the frequencies were within 1.6% and nine in ten within 7%, soft ones worst, but no intensity was compared with a measurement; none of those tests was on a magnet."}, "notes": ["In our tests HSE06's electronic permittivity was 5% below the measured one in MnO, and 7 to 25% below PBEsol+U's in four oxides.", "By symmetry, the optical modes are 12Ag, seen in Raman spectra alone; and 15Au, seen in infrared spectra alone.", "Only a few kinds of bond are examined in naming a mode's motion, so it may also stretch others.", "The lines are at their harmonic, transverse frequencies. Stability away from Γ wasn't calculated. Intensities are areas, averaged over directions and for a mole of the formula as it's written. A relative one has the largest as 100, and is null where symmetry forbids the line. Only the main shares of the kinetic energy are given.", "The values leave out spin–orbit coupling.", "The remaining notes are on the crystal's structure and ground state.", "The gap in r²SCAN is typically 20 to 30% too narrow, by our tests.", "r²SCAN can choose the wrong magnetic order, or give one to a crystal that really has none."], "caution": "Some of these results are doubtful; see the notes after them.", "structure": {"cell": {"a": 3.665, "b": 5.588, "c": 7.062, "alpha": 90.45, "beta": 102.84, "gamma": 91.15}, "sites": [["Gd", "1a", 0, 0, 0], ["Gd", "2i", 0.3898, 0.4708, 0.7346], ["Au", "1b", 0, 0, 0.5], ["O", "2i", 0.1277, 0.7955, 0.2918], ["O", "2i", 0.1587, 0.3059, 0.3876], ["O", "2i", 0.4811, 0.7438, 0.9759]], "relaxed_in": "r²SCAN", "starting_structure": "a measured one from the Crystallography Open Database"}, "values": {"infrared_active_lines": 15, "strongest_line_cm-1": 309, "its_intensity_km_per_mol": 1231, "total_intensity_km_per_mol": 7554, "highest_polar_longitudinal_frequency_cm-1": 675, "lines": [{"frequency_cm-1": 72, "symmetry": "Au", "relative_intensity": 10, "raman_active": false, "kinetic_energy": "Gd 70%, Au 17%"}, {"frequency_cm-1": 96, "symmetry": "Au", "relative_intensity": 4, "raman_active": false, "kinetic_energy": "Gd 64%, Au 33%"}, {"frequency_cm-1": 107, "symmetry": "Ag", "relative_intensity": null, "raman_active": true, "kinetic_energy": "Gd 96%"}, {"frequency_cm-1": 119, "symmetry": "Au", "relative_intensity": 4, "raman_active": false, "kinetic_energy": "Gd 57%, Au 41%"}, {"frequency_cm-1": 126, "symmetry": "Ag", "relative_intensity": null, "raman_active": true, "kinetic_energy": "Gd 93%"}, {"frequency_cm-1": 129, "symmetry": "Au", "relative_intensity": 8, "raman_active": false, "kinetic_energy": "Gd 64%, Au 30%"}, {"frequency_cm-1": 150, "symmetry": "Au", "relative_intensity": 11, "raman_active": false, "kinetic_energy": "Au 48%, Gd 45%"}, {"frequency_cm-1": 181, "symmetry": "Ag", "relative_intensity": null, "raman_active": true, "kinetic_energy": "Gd 89%"}, {"frequency_cm-1": 202, "symmetry": "Au", "relative_intensity": 5, "raman_active": false, "kinetic_energy": "Gd 82%"}, {"frequency_cm-1": 244, "symmetry": "Ag", "relative_intensity": null, "raman_active": true, "kinetic_energy": "O 86%", "motion": "turns AuO₄ groups"}, {"frequency_cm-1": 280, "symmetry": "Au", "relative_intensity": 68, "raman_active": false, "kinetic_energy": "O 82%", "motion": "stretches Gd–O"}, {"frequency_cm-1": 284, "symmetry": "Ag", "relative_intensity": null, "raman_active": true, "kinetic_energy": "O 98%", "motion": "turns AuO₄ groups"}, {"frequency_cm-1": 295, "symmetry": "Au", "relative_intensity": 91, "raman_active": false, "kinetic_energy": "O 90%", "motion": "stretches Gd–O"}, {"frequency_cm-1": 309, "symmetry": "Au", "relative_intensity": 100, "raman_active": false, "kinetic_energy": "O 91%", "motion": "stretches Gd–O"}, {"frequency_cm-1": 338, "symmetry": "Ag", "relative_intensity": null, "raman_active": true, "kinetic_energy": "O 96%", "motion": "turns AuO₄ groups"}, {"frequency_cm-1": 354, "symmetry": "Au", "relative_intensity": 25, "raman_active": false, "kinetic_energy": "O 95%", "motion": "bends AuO₄ groups"}, {"frequency_cm-1": 357, "symmetry": "Ag", "relative_intensity": null, "raman_active": true, "kinetic_energy": "O 100%", "motion": "stretches Gd–O"}, {"frequency_cm-1": 372, "symmetry": "Au", "relative_intensity": 18, "raman_active": false, "kinetic_energy": "O 98%", "motion": "bends AuO₄ groups"}, {"frequency_cm-1": 386, "symmetry": "Ag", "relative_intensity": null, "raman_active": true, "kinetic_energy": "O 99%", "motion": "stretches Gd–O"}, {"frequency_cm-1": 407, "symmetry": "Au", "relative_intensity": 62, "raman_active": false, "kinetic_energy": "O 90%", "motion": "bends AuO₄ groups"}, {"frequency_cm-1": 422, "symmetry": "Ag", "relative_intensity": null, "raman_active": true, "kinetic_energy": "O 99%", "motion": "bends AuO₄ groups"}, {"frequency_cm-1": 450, "symmetry": "Au", "relative_intensity": 99, "raman_active": false, "kinetic_energy": "O 96%", "motion": "stretches Gd–O"}, {"frequency_cm-1": 549, "symmetry": "Au", "relative_intensity": 77, "raman_active": false, "kinetic_energy": "O 91%", "motion": "stretches Au–O antisymmetrically"}, {"frequency_cm-1": 562, "symmetry": "Ag", "relative_intensity": null, "raman_active": true, "kinetic_energy": "O 100%", "motion": "stretches Gd–O"}, {"frequency_cm-1": 595, "symmetry": "Ag", "relative_intensity": null, "raman_active": true, "kinetic_energy": "O 100%", "motion": "stretches Gd–O"}, {"frequency_cm-1": 621, "symmetry": "Au", "relative_intensity": 32, "raman_active": false, "kinetic_energy": "O 93%", "motion": "stretches Au–O antisymmetrically"}, {"frequency_cm-1": 635, "symmetry": "Ag", "relative_intensity": null, "raman_active": true, "kinetic_energy": "O 100%", "motion": "stretches Au–O symmetrically"}]}, "ground_state": {"method": "r²SCAN", "program": "dft", "energy_above_hull_meV_per_atom": 0, "magnetic_order": "antiferromagnetic"}, "notes_on_the_results": {"notes": ["The second strongest line, at 450 cm⁻¹, is 99% as strong as the strongest, so a small error could make them change places.", "The Born charges, as means over directions and each element's atoms, are 4.10 for Gd, 1.90 for Au and −2.37 for O. A line's dipole needn't follow from the mean Born charges, since their principal values run from 3.31 to 4.76 for Gd, from 0.23 to 3.09 for Au and from −3.18 to −1.49 for O."]}, "run_times": {"this_property": ["r²SCAN finite-difference Γ-point phonons with their ground state (20 atoms, 54 k-points, spin-polarised): 20 min on 16 vCPUs (Intel Xeon).", "r²SCAN single point with Berry-phase polarisation, 31 runs (20 atoms, 96 k-points, spin-polarised): 30 to 88 s each on 16 vCPUs (Intel Xeon), summing to 34 min.", "HSE06 single point (20 atoms, 18 k-points, spin-polarised): 37 s on 16 vCPUs (Intel Xeon).", "HSE06 DFPT permittivity and Born charges with their ground state (20 atoms, 18 k-points, further k-points of its own for the field's response, spin-polarised): 12 min on 32 vCPUs (Intel Xeon).", "Together these used 21 vCPU-hours."]}}